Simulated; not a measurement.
{"formula": "Ba3La2(CO3)5F2", "space_group": "C2/m", "property": "spin–orbit splittings at the band edges", "method": {"name": "r²SCAN with spin–orbit coupling", "program": "dft", "known_error": "In our tests on 11 semiconductors with no atom heavier than tellurium, r²SCAN's split-off energies were typically 5% under the measured ones (in Carrier and Wei, arXiv:cond-mat/0403409), while its gaps are usually too narrow, and its spin splittings have had only one test against measurement (Sakano et al., arXiv:1205.3005)."}, "notes": ["The bands, and so the gap, were made self-consistent with spin–orbit coupling, with no atom moved.", "The crystal has an inversion, which with time reversal keeps every level twofold, so no band's spins are split.", "Coordinates of k are in the reciprocal axes of the conventional cell.", "The remaining notes are on the crystal's structure and ground state.", "The gap in r²SCAN is typically 20 to 30% too narrow, by our tests."], "values": {"r²SCAN_gap_without_the_coupling_eV": 4.76, "r²SCAN_gap_with_the_coupling_eV": 4.74, "valence_top_at": "near k = (1, 0, −0.17)", "conduction_bottom_at": "Γ", "valence_spin_splitting_meV": 0, "valence_spin_splitting_coefficient_α_eV_Å": 0, "conduction_spin_splitting_meV": 0, "conduction_spin_splitting_coefficient_α_eV_Å": 0}, "structure": {"cell": {"a": 21.49, "b": 5.106, "c": 13.275, "beta": 94.81}, "sites": [["Ba", "2a", 0, 0, 0], ["Ba", "2d", 0, 0.5, 0.5], ["Ba", "4i", 0.1862, 0, 0.5954], ["Ba", "4i", 0.3075, 0, 0.8995], ["La", "4i", 0.1001, 0, 0.3155], ["La", "4i", 0.3948, 0, 0.2121], ["C", "4i", 0.0414, 0, 0.6996], ["C", "4i", 0.1503, 0, 0.9612], ["C", "4i", 0.254, 0, 0.2244], ["C", "4i", 0.3391, 0, 0.5969], ["C", "4i", 0.4516, 0, 0.8545], ["O", "4i", 0.0993, 0, 0.7336], ["O", "4i", 0.1943, 0, 0.2194], ["O", "4i", 0.2058, 0, 0.0036], ["O", "4i", 0.3974, 0, 0.6305], ["O", "4i", 0.4905, 0, 0.1131], ["O", "8j", 0.0125, 0.2182, 0.6858], ["O", "8j", 0.0779, 0.2817, 0.1584], ["O", "8j", 0.1211, 0.2178, 0.9426], ["O", "8j", 0.1895, 0.2808, 0.4167], ["O", "8j", 0.2153, 0.2832, 0.7754], ["F", "4i", 0.073, 0, 0.4861], ["F", "4i", 0.3747, 0, 0.388]], "relaxed_in": "r²SCAN", "starting_structure": "a measured one from the Crystallography Open Database"}, "ground_state": {"method": "r²SCAN", "program": "dft", "energy_above_hull_meV_per_atom": 0, "magnetic_order": "none"}, "notes_on_the_results": {"notes": ["Without the coupling, neither edge is a threefold level that lies clear of the other bands, so no split-off energy is given."]}, "run_times": {"this_property": ["r²SCAN+SOC single point with band energies (54 atoms, 25 k-points, with a search for the band edges over many further k-points): 73 s on 16 vCPUs (AMD EPYC)."]}}